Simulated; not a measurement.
{"formula": "TlRe2O2F6", "space_group": "C2/m", "property": "relaxed structure and formation energy", "method": {"name": "r²SCAN", "program": "our DFT code", "known_error": "On oxides and halides in our tests, it missed measured formation enthalpies by 0.07 eV per atom and volumes by 1% on average. Its competing phases and elements may have used any of our builds. Put on one zero, their energies agreed within 0.13 meV per atom in nine of ten, but about one magnetic run in fifty ended in another state."}, "notes": ["The values with spin–orbit coupling rest on a further run, with no atom moved. All the others leave it out. In our tests on six compounds, our DFT code and VASP differed by 0.01 eV per atom on average in the coupling's effect on the formation energy.", "The hull is built from a list of measured and predicted phases of these elements, in the same method. Most of those were relaxed by a learned potential and then loosely by DFT, which in a few left the potential's cell as it was.", "In our tests the cohesive energies of 22 transition metals missed by 0.4 eV per atom on average, and a compound carries its elements' errors in proportion.", "Without spin–orbit coupling, which lowers free atoms of Tl, Pb, Bi and Po, the cohesive energy is too high.", "The states at the Fermi level are averaged over about 0.1 eV.", "A label such as F1 counts that element's sites, in the structure's order.", "The formation energy is relative to hcp Tl, hcp Re, O₂ molecules and F₂ molecules.", "Our list of phases has no other structure of this formula, so none was compared."], "caution": "Some of these results are doubtful; see the notes after them.", "values": {"formation_energy_eV_per_atom": -2.114, "energy_above_hull_meV_per_atom": 26, "cohesive_energy_eV_per_atom": 4.67, "band_gap_eV": 0.0, "states_at_fermi_level_per_eV_per_atom": 0.22, "unenhanced_sommerfeld_coefficient_mJ_per_K2_per_mol_of_atoms": 0.52, "density_g_per_cm3": 7.51, "volume_Å3_per_atom": 14.52, "magnetic_order": "none", "formation_energy_with_spin_orbit_eV_per_atom": -2.087, "band_gap_with_spin_orbit_eV": 0.0, "states_at_fermi_level_with_spin_orbit_per_eV_per_atom": 0.25, "dimensions_of_bonding": 3, "is_polar": false, "nearest_neighbours_Å": {"Re–O": 1.86, "Re–F": 1.92, "Tl–F": 2.81}, "neighbours": {"Tl": "6 F (2 at 2.81 and 4 at 2.82 Å)", "Re": "2 O at 1.86 Å, 4 F (2 at 1.92 and 2 at 2.04 Å) and 1 Re at 2.53 Å [ReO₂F₄ octahedron, angles 83 to 104°]", "O": "2 Re at 1.86 Å (178° apart)", "F1": "2 Re at 2.04 Å (76° apart)", "F2": "1 Re at 1.92 Å and 1 Tl at 2.81 Å (Re–F–Tl 146°)", "F3": "1 Re at 1.92 Å and 2 Tl at 2.82 Å"}, "shortest_distances_of_other_pairs_Å": {"Tl–Tl": 3.72, "Tl–Re": 3.94}, "lowest_mixture_of_other_formulas": [{"formula": "TlReF6", "space_group": "R-3m", "share_of_atoms": 0.727, "formation_energy_eV_per_atom": -2.326, "structure_is_from": "Alexandria"}, {"formula": "ReO2", "space_group": "Pbcn", "share_of_atoms": 0.273, "formation_energy_eV_per_atom": -1.644, "structure_is_from": "the Materials Project"}], "energy_above_that_mixture_meV_per_atom": 26}, "structure": {"cell": {"a": 10.108, "b": 3.724, "c": 9.434, "beta": 115.92}, "sites": [["Tl", "2a", 0, 0, 0], ["Re", "4i", 0.4777, 0, 0.3573], ["O", "4i", 0.0228, 0, 0.6472], ["F", "4i", 0.3258, 0, 0.4455], ["F", "4i", 0.3086, 0, 0.1566], ["F", "4i", 0.399, 0, 0.7508]], "relaxed_in": "r²SCAN", "before_relaxation": {"source": "a calculated one from the Open Quantum Materials Database", "space_group": "C2/m", "cell": {"a": 9.246, "b": 3.749, "c": 8.791, "beta": 111.6}, "sites": [["Tl", "2a", 0, 0, 0], ["Re", "4i", 0.4903, 0, 0.3519], ["O", "4i", 0.0105, 0, 0.6524], ["F", "4i", 0.3137, 0, 0.4395], ["F", "4i", 0.3248, 0, 0.1375], ["F", "4i", 0.3616, 0, 0.757]]}}, "notes_on_the_results": {"notes": ["DFT reaches this structure both by itself and after a learned potential has taken the relaxation's first steps. No distortion of lower symmetry was looked for, except any that an order of spins or orbitals brings, so the crystal may be unstable against one.", "The crystal's relaxation moved far from the starting structure.", "Through its 6 F, Tl shares edges with 2 Tl, and corners with 6 Re. Through its 2 O and 4 F, Re shares an edge with 1 Re, and corners with 3 Tl and 2 Re (Re–O–Re 178°).", "Weak moments appear on a coarse mesh of k-points, but the finest leaves only a net 0.14 μB in its cell of 11 atoms, which counts as a trace."]}, "run_times": {"relaxation_and_ground_state": ["The learned potential PET-MAD, first guess at the structure, which DFT may not use (11 atoms): 22 s on 4 vCPUs (Intel Xeon).", "Our DFT code, r²SCAN single point, 3 runs (11 atoms): from 17 s (72 k-points, spin-polarised) to 21 s (200 k-points, light settings) on 4 vCPUs (Intel Xeon), summing to 56 s.", "Our DFT code, r²SCAN single point, 15 runs (spin-polarised, light settings): from 4 s to 29 s (both of those: 11 atoms, 200 k-points) on 16 vCPUs, summing to 3.5 min.", "Our DFT code, r²SCAN relaxation, 10 runs (spin-polarised): from 9 s (11 atoms, 98 k-points, 4 steps) to 2.2 min (22 atoms, 392 k-points, 7 steps) on 16 vCPUs, summing to 7.3 min.", "Our DFT code, r²SCAN single point with band energies (11 atoms, 288 k-points, bands at 432 k-points): 6 s on 16 vCPUs (AMD EPYC).", "Our DFT code, r²SCAN single point with density of states (11 atoms, 135 k-points, 1,080-point k-mesh for the density of states): 13 s on 16 vCPUs (Intel Xeon).", "Our DFT code, r²SCAN+SOC single point with density of states (11 atoms, 135 k-points, 1,080-point k-mesh for the density of states): 57 s on 16 vCPUs (Intel Xeon).", "Together these used 3.3 vCPU-hours."]}}